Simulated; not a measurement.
{"formula": "ZrSe3", "space_group": "Cmcm", "property": "relaxed structure and formation energy", "method": {"name": "r²SCAN+rVV10", "program": "dft", "known_error": "On layered crystals in our tests, it missed measured formation enthalpies by 0.08 eV per atom and volumes by 1.9% on average. Its competing phases and elements may have used one too. Put on one zero, their energies agreed within 0.13 meV per atom in nine of ten, but about one magnetic run in fifty ended in another state."}, "notes": ["A learned potential took the relaxation's first steps, and DFT finished it. No distortion of lower symmetry was looked for, except any that an order of spins or orbitals brings, so the crystal may be unstable against one.", "The hull is built from a list of measured and predicted phases of these elements, in the same method. Most of those were relaxed by a learned potential and then loosely by DFT, which in a few left the potential's cell as it was.", "In our tests the cohesive energies of 22 transition metals missed by 0.4 eV per atom on average, and a compound carries its elements' errors in proportion.", "A label such as Se1 counts that element's sites, in the structure's order.", "The formation energy is relative to ω-Zr (lower in r²SCAN+rVV10 than its usual form) and trigonal Se."], "caution": "Some of these results are doubtful; see the notes after them.", "values": {"formation_energy_eV_per_atom": -1.237, "energy_above_hull_meV_per_atom": 6, "cohesive_energy_eV_per_atom": 4.76, "band_gap_eV": 0.56, "gap_is_direct": false, "least_direct_gap_eV": 0.87, "density_g_per_cm3": 5.57, "volume_Å3_per_atom": 24.46, "magnetic_order": "none", "dimensions_of_bonding": 2, "is_polar": false, "nearest_neighbours_Å": {"Se–Se": 2.35, "Zr–Se": 2.73}, "neighbours": {"Zr": "8 Se (2 at 2.73, 4 at 2.75 and 2 at 2.88 Å)", "Se1": "4 Zr (2 at 2.73 and 2 at 2.88 Å)", "Se2": "1 Se at 2.35 Å and 2 Zr at 2.75 Å"}, "shortest_distances_of_other_pairs_Å": {"Zr–Zr": 3.76}, "lowest_mixture_of_other_formulas": [{"formula": "ZrSe2", "space_group": "P-3m1", "share_of_atoms": 0.5, "formation_energy_eV_per_atom": -1.57, "structure_is_from": "the Materials Project"}, {"formula": "ZrSe5", "space_group": "Cmcm", "share_of_atoms": 0.5, "formation_energy_eV_per_atom": -0.792, "structure_is_by_analogy": true}], "energy_above_that_mixture_meV_per_atom": -56}, "measured": ["Measured on ZrSe3 (ZrSe3 type, P21/m): optical gap 1.25 eV.", "Measured on ZrSe3 (ZrSe3 type, P21/m): optical gap 1.2 eV (optical absorption).", "Measured on ZrSe3 (P21/m): volume 23.89 Å³/atom (diffraction).", "Measured on ZrSe3 (P21/m): volume 23.74 Å³/atom (diffraction)."], "structure": {"cell": {"a": 5.436, "b": 19.131, "c": 3.763}, "sites": [["Zr", "4c", 0, 0.173, 0.25], ["Se", "4c", 0, 0.7232, 0.25], ["Se", "8g", 0.2162, 0.9121, 0.25]], "relaxed_in": "r²SCAN+rVV10", "before_relaxation": {"source": "a calculated one from the Alexandria database", "space_group": "Cmcm", "cell": {"a": 5.483, "b": 20.533, "c": 3.79}, "sites": [["Zr", "4c", 0, 0.1775, 0.25], ["Se", "4c", 0, 0.7249, 0.25], ["Se", "8g", 0.217, 0.9022, 0.25]]}}, "notes_on_the_results": {"notes": ["With a gap as narrow as this crystal's, r²SCAN+rVV10 can put the wrong valley lowest, as it does in Ge.", "In a separate calculation of its elastic constants at 0 K, a strain lowered the structure's energy, so it came out mechanically unstable. These values are for it undistorted.", "The strongest bonds, judged by their lengths, form layers, and the shortest contact between those is Se–Se at 3.85 Å.", "The crystal lies 6 meV per atom above another structure of this formula, a measured one (COD 1538873) in space group P2_1/m. That structure has a formation energy of −1.243 eV per atom and 24.1 Å³ per atom, and is listed with 8 atoms in its primitive cell. On its own mesh of k-points, that structure's gap is 0.7 eV in r²SCAN+rVV10 (a full calculation, which looks between those k-points, may find it up to 1 eV narrower, or closed).", "No moments survive from a start with parallel spins.", "The band gap is indirect, from the zone-boundary point k = (0, 1, 0) to a point near k = (0.49, 0.08, 0). The least direct gap lies at a point near k = (0.47, 0.06, 0). Here k is in the reciprocal axes of the conventional cell.", "At its size, the gap in r²SCAN+rVV10 is typically 20 to 40% too narrow, by our tests, and can be under half the real one."]}, "run_times": {"relaxation_and_ground_state": ["The learned potential PET-MAD, first guess at the structure, which DFT may not use (8 atoms): 13 s on 4 vCPUs (Intel Xeon).", "r²SCAN+rVV10 single point, 2 runs (8 atoms): 11 s (48 k-points, spin-polarised) and 13 s (256 k-points) on 4 vCPUs (AMD EPYC).", "r²SCAN+rVV10 relaxation, 2 runs (8 atoms): 6 s (96 k-points, 8 steps) and 8 s (192 k-points, 2 steps) on 16 vCPUs (AMD EPYC).", "r²SCAN+rVV10 single point with band energies (8 atoms, 120 k-points, bands at 127 k-points): 9 s on 16 vCPUs (AMD EPYC).", "r²SCAN+rVV10 single point with band energies, 2 runs (8 atoms, 120 k-points): 12 s (bands at 26 k-points) and 13 s (bands at 42 k-points) on 4 vCPUs (AMD EPYC).", "Together these used 10 vCPU-minutes."]}}